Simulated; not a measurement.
{"formula": "NaGdW2O8", "space_group": "I-4", "property": "orbital make-up of the electronic states", "method": {"name": "r²SCAN, with Löwdin's projections of the states", "program": "our DFT code", "known_error": "In our tests on 61 crystals, our DFT code and VASP agreed within 0.05 eV on a centre and 1 point on a share nine times in ten, but another choice of orbitals often changes a share by 10 to 60% of itself, and typically moves a centre by 0.1 eV, or by 0.3 for an early metal's d and 0.7 for a metal's p."}, "notes": ["Our DFT code projects the states on free atoms' orbitals, made orthogonal by Löwdin's method, and our own script averages over energy, so counts and shares are approximate.", "A shell's centre is the mean energy of the middle 80% of its filled states, over all its element's atoms, and its marks are the means around their 10% and 90% points. Its count includes its share of the bonds, so a formally empty shell has one too.", "What a shell has below the lowest energy that is counted, as in the 2s bands of N, O and F, is left out, so its count can be short.", "r²SCAN puts Gd's filled 4f states about 3 eV too high, and its empty ones too low.", "Energies are from the valence-band top, and states are counted down to −12 eV. A shell may have gaps between its marks, so its centre is a mean and needn't be a level. Weight in a distant band can pull a mark far out, and the centre too.", "The shares of the highest filled and the lowest empty state are means over any states that are degenerate with them. Those within 0.3 eV can differ, since a flatter band nearby can outweigh that state.", "The rest of the states lies in shells that aren't named, such as most elements' outer s, or in no orbital, as between the atoms. Most metals' empty p shells aren't projected on, so their neighbours' counts and shares take in part of that weight.", "The d shell of Gd is wide enough to take in part of the neighbours' states, so its weight in the filled states can be too high.", "These states are calculated without spin–orbit coupling, which would split Gd 4f and W 5d.", "The remaining notes are on the crystal's structure and ground state.", "In a wide-gap oxide of Ti, V, Nb, Ta, Mo or W, the gap in r²SCAN is typically 0 to 15% below the measured edge of absorption, by our tests.", "r²SCAN can choose the wrong magnetic order, or give one to a crystal that really has none."], "caution": "The crystal's structure or ground state is in some doubt; see the notes after the results.", "structure": {"cell": {"a": 5.238, "c": 11.292}, "sites": [["Na", "2a", 0, 0, 0], ["Gd", "2c", 0, 0.5, 0.25], ["W", "2b", 0, 0, 0.5], ["W", "2d", 0, 0.5, 0.75], ["O", "8g", 0.1482, 0.2405, 0.4109], ["O", "8g", 0.1612, 0.7412, 0.8335]], "relaxed_in": "r²SCAN", "starting_structure": "a calculated one, made by putting other elements into a structure from the Materials Project or the Crystallography Open Database and relaxing it with the learned potential PET-OMat"}, "values": {"filled_shells": {"Gd 5d": {"electrons_per_atom": 1.1, "centre_eV": -3.06, "lower_mark_eV": -4.6, "upper_mark_eV": -1.0}, "Gd 4f": {"electrons_per_atom": 7.1, "centre_eV": -2.31, "lower_mark_eV": -2.8, "upper_mark_eV": -1.8}, "W 5d": {"electrons_per_atom": 3.1, "centre_eV": -3.78, "lower_mark_eV": -4.6, "upper_mark_eV": -2.4}, "O 2p": {"electrons_per_atom": 4.8, "centre_eV": -2.14, "lower_mark_eV": -4.3, "upper_mark_eV": -0.4}}, "shares_within_0.3_eV_of_the_valence_band_top_percent": {"O 2p": 97, "W 5d": 1, "Gd 4f": 1, "the rest": 2}, "shares_within_0.3_eV_of_the_conduction_band_bottom_percent": {"W 5d": 47, "Gd 4f": 23, "O 2p": 19, "Gd 5d": 6, "the rest": 5}, "shares_of_the_highest_filled_state_percent": {"O 2p": 98, "Gd 4f": 1, "the rest": 1}, "shares_of_the_lowest_empty_state_percent": {"W 5d": 59, "Gd 5d": 20, "O 2p": 15, "the rest": 6}, "other_spins_edge_below_the_valence_band_top_eV": 0.03, "other_spins_edge_above_the_conduction_band_bottom_eV": 0.06, "top_and_bottom_have_opposite_spins": false}, "ground_state": {"method": "r²SCAN", "program": "our DFT code", "energy_above_hull_meV_per_atom": 0, "magnetic_order": "ferromagnetic", "kind_of_order_is_decided_in_this_method": false}, "notes_on_the_results": {"notes": ["The remaining notes are on the crystal's structure and ground state.", "The magnetic order is undecided, since the lowest states are too close to rank with confidence."]}, "run_times": {"this_property": ["Our DFT code, r²SCAN single point with density of states (12 atoms, 6×6×6 k-mesh, 12×12×12 k-mesh for the density of states, spin-polarised): 2.4 min on 16 vCPUs (Intel Xeon)."]}}